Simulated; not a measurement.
{"formula": "CrN", "space_group": "Pmmn", "property": "relaxed structure and ground state", "method": {"name": "optB86b-vdW", "program": "VASP 6.6.1", "in_general": "The crystal is relaxed with density functional theory in VASP, a plane-wave PAW code, using optB86b-vdW, a nonlocal van der Waals functional, with spin. DFT starts from a learned potential's guess (PET-MAD or PET-OMat) where that lies near the starting structure, and from the starting structure too where the guess goes far. A few collinear magnetic orders are tried wherever a moment survives, and the relaxation keeps the starting symmetry unless such an order lowers it. All this is at 0 K, for perfectly ordered crystals, without zero-point energy, spin–orbit coupling or a Hubbard U. VASP gives the energies, forces and stresses, and our own optimiser moves the atoms and the cell, with the stress corrected for the finite cutoff.", "caveats": ["This functional's exchange is a GGA's, which makes a magnetic insulator's gap far too narrow, or closes it. In our test rev-vdW-DF2 gave NiCl₂ 1.0 eV, where HSE06 gave 4.2."]}, "notes": ["This functional's exchange is a GGA's, which makes a magnetic insulator's gap far too narrow, or closes it. In our test rev-vdW-DF2 gave NiCl₂ 1.0 eV, where HSE06 gave 4.2."], "values": {"volume_Å3_per_atom": 8.59, "density_g_per_cm3": 6.38, "formation_energy_eV_per_atom": -0.657, "band_gap_eV": 0.0, "magnetic_order": "antiferromagnetic", "net_spin_moment_μB_per_formula_unit": 0.0, "largest_atomic_spin_moment_μB": 2.0}, "structure": {"origin_choice": 2, "cell": {"a": 2.983, "b": 4.06, "c": 2.837}, "sites": [["Cr", "2a", 0.25, 0.25, 0.2033], ["N", "2b", 0.25, 0.75, 0.2875]], "relaxed_in": "optB86b-vdW", "starting_structure": "a measured one from the Crystallography Open Database", "before_relaxation": {"space_group": "Fm-3m", "cell": {"a": 4.148}, "sites": [["Cr", "4a", 0, 0, 0], ["N", "4b", 0.5, 0.5, 0.5]]}}, "measured": ["Measured at an unlisted temperature, in space group Fm-3m: a = 4.148 Å (Nolze et al., Mineralogical Magazine, 2006; COD 9016422). The relaxed volume is 3.7% smaller. The relaxed crystal is less symmetric than the measured one: its cell's shape differs by strains of up to 3.0%, and its atoms are displaced by up to 0.13 Å. The measured crystal has half as many atoms in its primitive cell."], "notes_on_the_results": {"notes": ["Relaxed CrN: space group Pmmn, 4 atoms in the primitive cell, 8.59 Å³ per atom, 6.38 g/cm³", "The crystal began in space group Fm-3m with 2 atoms in the primitive cell, and lost some of that symmetry.", "Neighbours: Cr has 6 N (4 at 2.04 and 2 at 2.08 Å) and 12 Cr at 2.77 to 3.03 Å [CrN₆ octahedron, angles 85 to 95°]. N has 6 Cr (4 at 2.04 and 2 at 2.08 Å).", "Formation energy: −0.657 eV per atom, from antiferromagnetic bcc Cr (space group Im-3m) and N₂ molecules.", "Magnetism: antiferromagnetic, with no net moment. Spins are opposed in all of the Cr–Cr pairs at 2.77 Å and in all at 2.84 Å. The spins form (001) layers 1.1 to 1.7 Å apart, two up and two down. In the usual cubic axes of the undistorted crystal, they are (110) layers. The pairs that N bridges at over 140° are Cr–N–Cr at 4.06 Å (167°), all parallel; and Cr–N–Cr at 4.12 Å (179°), all opposed. The moments within atomic spheres, whose radii are about 0.4 of each atom's shortest bond and so grow with it, are Cr ±2.00 μB.", "This is the lowest state found from 19 collinear starts. On the structure relaxed from parallel spins, rougher runs with fewer k-points give the states these energies in meV per Cr, by the share of Cr–Cr pairs that are opposed: 2/3 at 2.90 Å and 1/3 at 4.11 Å, −214; 2/3 at 2.90 Å and none at 4.11 Å, −174; 7/12 at 2.90 Å and half at 4.11 Å, −172; this order (half at 2.90 Å and 2/3 at 4.11 Å), −169; half at 2.90 Å and all at 4.11 Å, −158; parallel, 0. With each relaxed and with the full k-points, this state lies 276 meV per Cr below parallel spins. The order that is lowest in the list ends 61 meV per Cr above this one. The list leaves out further states, from −101 up.", "Band gap (optB86b-vdW): none, as the valence and conduction bands overlap, by at least 0.46 eV. The density of states at the Fermi level, averaged over about 0.1 eV, is 0.19 per eV per atom."]}, "run_times": {"this_calculation": ["VASP, optB86b-vdW single point, 28 runs: from 11 s (2 atoms, 13×13×13 k-mesh, light settings) to 4.6 min (8 atoms, 2,000 k-points, spin-polarised) on 16 vCPUs, summing to 23 min.", "The learned potential PET-OMat, finite-difference Hessian to precondition DFT's relaxation, 9 runs: from 8 s (2 atoms) to 11 s (8 atoms) on 4 vCPUs (AMD EPYC), summing to 76 s.", "VASP, optB86b-vdW relaxation, 9 runs (spin-polarised): from 47 s (2 atoms, 14×14×14 k-mesh, 3 steps) to 18 min (8 atoms, 2,000 k-points, 4 steps) on 16 vCPUs, summing to 49 min.", "VASP, optB86b-vdW single point with band energies (8 atoms, 2,000 k-points, bands at 1,171 k-points, spin-polarised): 14 min on 16 vCPUs (AMD EPYC).", "Together these used 23 vCPU-hours."]}}